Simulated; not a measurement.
{"formula": "CsAgTcBr6", "space_group": "P312", "property": "refractive index and optical absorption", "method": {"name": "r²SCAN+rVV10 by independent particles, moved to HSE06's gap, without excitons, local fields, phonons or spin–orbit coupling", "program": "dft", "known_error": "We have no test on magnets, and in our tests on 54 other crystals with direct gaps over 1.2 eV, it missed the refractive index measured below the gap by 3% on average."}, "notes": ["In a magnet one shift for all transitions is crude, and those within an ion's own shell, which colour many such crystals, are missing. Its magnetic order, with its orbitals, has less symmetry than the given structure, and so adds to any difference between polarisations. Domains, or warmth, would average that part out.", "The onsets share the error of HSE06's gap. In our one test on a magnet of a 4d or 5d metal HSE06's gap was about 2 eV wider than the measured one, and in 44 magnetic insulators of 3d metals it missed by 0.7 eV on average.", "The remaining notes are on the crystal's structure and ground state.", "Without a U, the gap in r²SCAN+rVV10 of a compound with moments on an open d shell can be several times too narrow.", "r²SCAN+rVV10 can choose the wrong magnetic order, or give one to a crystal that really has none."], "caution": "Some of these results are doubtful; see the notes after them.", "values": {"refractive_index_at_long_wavelengths": 1.98, "electronic_permittivity": 3.91, "refractive_index_at_589_nm": 2.26, "refractive_index_at_589_nm_by_polarisation": {"across c": 2.37, "along c": 2.04}, "birefringence_at_long_wavelengths": 0.091, "birefringence_at_589_nm": 0.348, "abbe_number": null, "onset_of_direct_absorption_at_1_per_μm_eV": 2.22, "onset_above_band_gap_eV": 0.01, "onset_of_direct_absorption_at_10_per_μm_eV": 2.31, "direct_absorption_at_589_nm_per_μm": 0, "efficiency_of_an_ideal_solar_cell_0.5_μm_thick_by_direct_absorption_percent": 12.8}, "structure": {"cell": {"a": 7, "c": 7.876}, "sites": [["Cs", "1a", 0, 0, 0], ["Ag", "1d", "1/3", "2/3", 0.5], ["Tc", "1f", "2/3", "1/3", 0.5], ["Br", "6l", 0.3805, 0.0344, 0.6861]], "relaxed_in": "r²SCAN+rVV10", "starting_structure": "a calculated one from the Alexandria database"}, "ground_state": {"method": "r²SCAN+rVV10", "program": "dft", "energy_above_hull_meV_per_atom": 90, "magnetic_order": "antiferromagnetic"}, "notes_on_the_results": {"notes": ["Every transition is moved up by 0.95 eV, which makes the least direct gap 2.22 eV, as in HSE06. That is also its band gap, to within 0.02 eV.", "The transition across r²SCAN+rVV10's least direct gap is weak: its Kane energy 2|p|²/m is 0.05 eV, as a mean over polarisations (0.07 across c and 0.00 along c). That is summed over the 2 transitions within about 0.03 eV of the lowest. The first transition at that point whose mean Kane energy is 1 eV or more lies 2.73 eV higher. But absorption is strong just above that gap, so the transition across the least direct gap doesn't describe the edge.", "The polarisations' onsets lie close together: their spread, from where one reaches 1 per μm to where all do, is 0.07 eV.", "Up to 9 eV, the mean ε₂, smoothed by 0.1 eV, has 7 peaks, of which the lowest in energy and the most prominent are 2.6 at 2.4 eV, 2.6 at 3.8 eV, 3.0 at 5.4 eV and 3.6 at 6.3 eV.", "The mean index doesn't rise from 656 nm to 486, where it is 2.14 and 1.55, so it has no Abbe number.", "Sunlight (AM1.5G) offers 10.5 mA/cm² above the band gap of 2.21 eV, of which a film 500 nm thick on a mirror, with no reflection at its front, absorbs 7.3. With only the radiative loss of a perfect absorber with that gap, a film's efficiency would be 12.8%.", "The order of its spins splits polarisations that the given structure makes alike, so the spread of the onsets is unsure, and the birefringence may owe something to that order."]}, "run_times": {"this_property": ["HSE06 single point with band energies (18 atoms, 12 k-points, bands at 7 k-points, spin-polarised): 76 s on 32 vCPUs (Intel Xeon).", "r²SCAN+rVV10 single point with independent-particle optics (18 atoms, 96 k-points, 208 bands, k·p interpolation between the k-points, spin-polarised): 3.7 min on 16 vCPUs (Intel Xeon).", "r²SCAN+rVV10 single point with independent-particle optics (18 atoms, 96 k-points, 1 k-point for the optics, 41 empty bands, spin-polarised): 2.2 min on 16 vCPUs (Intel Xeon).", "Together these used 2.2 vCPU-hours."]}}